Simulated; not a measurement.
{"case": "C in place of Si at the interface of Y₃Si₅(0001) on Si(111)", "method": "The results below are calculated by density functional theory, and not measured. Each follows the name of its functional. The learned potential PET-MAD relaxed 210 starting structures. From its lowest and undistorted sites, r²SCAN in our DFT code (PAW, 500 eV, Gaussian smearing of 0.1 eV) relaxed 20 to 0.02 eV/Å on a shifted 3×2 k-mesh, and gave the listed sites' values on 6×4. The slab has a dipole correction. Its two ends are held, at the distance that PET-MAD's relaxation or else the clean cell gave, unless r²SCAN's stress across it was over 0.3 GPa and so reset that. HSE06, also in our DFT code, ran on the whole cell at r²SCAN's structures. Its value is its difference from r²SCAN on 4×3, added to r²SCAN's. Taking that on 3×2 instead moves the energies and shifts that are given by up to 0.01 eV. For 4 of HSE06's sites our DFT code warned that a state with a gap or unpaired electrons might lie lower, which wasn't pursued. Band edges are the bulk crystal's in the same functional, placed in the cell by the potential at its atoms. For the lower density, only each region's lowest site, and any undistorted rival of a distorted one, were relaxed again by r²SCAN in a wider cell, with spin where they had it and values on 3×3. The meshes leave a change of under about 0.03 eV between the densities unresolved. A site has spin only where a moment is given. Nothing has spin–orbit coupling.", "check_against_measurements": "This method failed its check against measurements: r²SCAN missed 14 segregation and partition energies at silicides and germanides by 0.46 eV (root mean square), against 0.28 eV for guessing zero, though nearly all of those rest on one study each and about half weren't at equilibrium. Its shifts at the lowest site missed 22 measured changes in the effective barrier, mostly at unknown densities of dopant, by 0.26 eV, against 0.29 eV for guessing no change, and had the right sign for only 11 of the 15 that were 0.1 eV or more. No measurement tested the segregation energy from the semiconductor's interior, which site is lowest, the barriers themselves, or any value in HSE06 or at the lower density.", "numerical_checks": "In 24 cases at contacts, r²SCAN single points in VASP came within 0.08 eV of our DFT code's for one segregation energy each and any shift, and a finer k-mesh moved those by up to 0.04 eV. A longer search found no lower site for that energy but for a form of Se in Si that only a dense sheet can take. A slab thinner by a fifth moved four dopants' energies at one contact by up to 0.07 eV from the semiconductor's interior and 0.13 eV from the metal's.", "limits": "This is one ordered interface at 0 K, with one dopant atom in each cell. It has no steps, dislocations, vacancies, clusters or second phases, which can dominate a real sample, and nothing tests whether so much of the dopant would dissolve.", "interface": "Calculated figures here are r²SCAN's, unless another method is named. Y₃Si₅ (AlB₂ type with ordered vacancies, space group P-62m, with a = 6.64 and c = 4.16 Å before straining) is laid with its (0001) face on Si(111), and its [−1 0 1 0] direction along the semiconductor's [1 0 −1]. The semiconductor has r²SCAN's own lattice, and the contact is strained to fit it, by +0.4% both along that direction and across it. This orientation was picked because it fits a small cell, and needn't be the one in which a real film grows. The Si ends in a plane of 6 Si. The next plane has 6 Y, and the one over it 10 Si. The bonds from the semiconductor to the contact, up to 1.2 times the sum of the covalent radii, are 24 Si–Y of 3.02 to 3.09 Å. The slab has 29 Å of the semiconductor under 14 Å of the contact. The contact's far face is held on the strained crystal's sites, and is bare. Hydrogen closes every bond of the semiconductor's far face. The learned potential PET-MAD searched over where each crystal ends and how the two lie, with single atoms of Y and Si added or removed, and r²SCAN relaxed 4 of its lowest structures. The lowest of those was taken. Short anneals with that potential then found no lower arrangement of the same atoms. The search may have missed a lower structure, and kept only abrupt ones, so any mixing or further reaction of the two crystals is left out. The structure wasn't compared with a measured one.", "definitions": "The segregation energy is that of the cell with C on the lowest site found at the interface, less that with it on the lowest found in one side's interior, both in place of Si. It is negative where the dopant prefers the interface, which reaches from about 4.5 Å under the boundary to 4.1 Å over it. The boundary is the height at which Si, below, meets Y₃Si₅. The energies in sites count from that lowest site at the interface. Every cell is neutral and has one dopant, so in an interior too the dopants form a sheet. Its carriers can pass to the other side, 1 to 2 nm away, so that reference isn't a bulk crystal's at a set Fermi level. The shift is the doped cell's barrier for electrons less the clean cell's, from the electrostatic potential at the deep atoms of each side, so that it includes any band bending in the first 1 to 2 nm. The barrier for holes changes by as much the other way. A barrier lies between the Fermi level and a band edge of bulk Si, and is negative where the Fermi level is in that band. C was also tried in place of Y or as an interstitial, with DFT only where the potential put that near the lowest. Sites that replace different atoms are compared at the chemical potentials that the crystals Si and Y₃Si₅ set.", "warnings": ["Some of these results are doubtful; see the notes after them."], "dopant_density_in_1e14_per_cm2": 1.3, "segregation_energy_eV": {"from the interior of Si": {"r2SCAN": -0.06, "HSE06": -0.06}, "from the interior of Y₃Si₅": {"r2SCAN": -0.57, "HSE06": -0.79}}, "electron_barrier_shift_eV": {"r2SCAN": 0.03, "HSE06": 0.03}, "lowest_site_at_the_interface": {"relaxed_in": "r2SCAN", "place": "the third atomic layer of Si", "sort": "in place of Si", "height_over_the_boundary_A": -4.3, "neighbours": "4 Si at 2.00 to 2.02 Å", "replaces_atom": 104}, "partition_energy_eV": {"inside Y₃Si₅ less inside Si": {"r2SCAN": 0.51, "HSE06": 0.72}}, "barriers_eV": {"r2SCAN": {"clean": {"for electrons": 0.1, "for holes": 0.68}, "doped": {"for electrons": 0.13, "for holes": 0.65}}, "HSE06": {"clean": {"for electrons": 0.19, "for holes": 0.96}, "doped": {"for electrons": 0.22, "for holes": 0.93}}}, "at_a_lower_density_in_r2SCAN": {"dopant_density_in_1e14_per_cm2": 0.65, "segregation_energy_eV": {"from the interior of Si": -0.06, "from the interior of Y₃Si₅": -0.63}, "electron_barrier_shift_eV": 0.01, "neighbours_at_the_interface": "4 Si at 2.01 Å"}, "over_all_sorts_of_site_in_r2SCAN": {"lowest_sort": {"at the interface": "as an interstitial", "inside Si": "in place of Si", "inside Y₃Si₅": "as an interstitial"}, "segregation_energy_eV": {"from the interior of Si": -0.11, "from the interior of Y₃Si₅": -0.28}, "electron_barrier_shift_eV": -0.08}, "sites": [{"relaxed_in": "r2SCAN", "place": "the interior of Si", "sort": "in place of Si", "height_over_the_boundary_A": -14.5, "neighbours": "4 Si at 2.00 to 2.03 Å", "replaces_atom": 52, "counts_as_the_interface": false, "energy_eV": {"r2SCAN": 0.06, "HSE06": 0.06}}, {"relaxed_in": "r2SCAN", "place": "the sixth atomic layer of Si", "sort": "in place of Si", "height_over_the_boundary_A": -8.2, "neighbours": "4 Si at 2.00 to 2.03 Å", "replaces_atom": 56, "counts_as_the_interface": false, "energy_eV": {"r2SCAN": 0.05}}, {"relaxed_in": "r2SCAN", "place": "the third atomic layer of Si", "sort": "in place of Si", "height_over_the_boundary_A": -4.3, "neighbours": "4 Si at 2.00 to 2.02 Å", "replaces_atom": 104, "counts_as_the_interface": true, "energy_eV": {"r2SCAN": 0.0, "HSE06": 0.0}, "electron_barrier_shift_eV": {"r2SCAN": 0.03, "HSE06": 0.03}}, {"relaxed_in": "r2SCAN", "place": "the second atomic layer of Si", "sort": "in place of Si", "height_over_the_boundary_A": -1.9, "neighbours": "4 Si at 1.96 to 2.06 Å and 1 Y at 2.98 Å", "replaces_atom": 105, "counts_as_the_interface": true, "energy_eV": {"r2SCAN": 0.56}, "electron_barrier_shift_eV": {"r2SCAN": 0.04}}, {"relaxed_in": "r2SCAN", "place": "the first atomic layer of Si", "sort": "in place of Si", "height_over_the_boundary_A": -1.3, "neighbours": "3 Si at 1.96 to 1.97 Å and 3 Y at 3.17 to 3.21 Å", "replaces_atom": 106, "counts_as_the_interface": true, "energy_eV": {"r2SCAN": 0.54}, "electron_barrier_shift_eV": {"r2SCAN": 0.05}}, {"relaxed_in": "r2SCAN", "place": "the interface", "sort": "as an interstitial", "height_over_the_boundary_A": 0.9, "neighbours": "2 Si at 1.84 to 1.92 Å and 3 Y at 2.34 to 2.49 Å", "counts_as_the_interface": true, "energy_eV": {"r2SCAN": -0.05, "HSE06": 0.02}, "electron_barrier_shift_eV": {"r2SCAN": -0.08, "HSE06": -0.14}}, {"relaxed_in": "r2SCAN", "place": "the second atomic layer of Y₃Si₅", "sort": "in place of Si", "height_over_the_boundary_A": 3.2, "neighbours": "2 Si at 1.91 Å and 4 Y at 2.63 to 3.05 Å", "replaces_atom": 118, "moved_off_that_site_A": 0.7, "counts_as_the_interface": true, "energy_eV": {"r2SCAN": 0.54}, "electron_barrier_shift_eV": {"r2SCAN": -0.02}}, {"relaxed_in": "r2SCAN", "place": "the interior of Y₃Si₅", "sort": "in place of Si", "height_over_the_boundary_A": 7.2, "neighbours": "3 Si at 2.03 to 2.05 Å and 6 Y at 2.93 to 3.04 Å", "replaces_atom": 152, "counts_as_the_interface": false, "energy_eV": {"r2SCAN": 0.91}}, {"relaxed_in": "r2SCAN", "place": "the interior of Y₃Si₅", "sort": "in place of Si", "height_over_the_boundary_A": 7.3, "neighbours": "2 Si at 1.89 Å and 4 Y at 2.64 to 3.07 Å", "replaces_atom": 151, "moved_off_that_site_A": 0.7, "counts_as_the_interface": false, "energy_eV": {"r2SCAN": 0.59}}, {"relaxed_in": "r2SCAN", "place": "the interior of Y₃Si₅", "sort": "in place of Si", "height_over_the_boundary_A": 7.4, "neighbours": "2 Si at 1.89 Å and 4 Y at 2.61 to 3.07 Å", "replaces_atom": 149, "moved_off_that_site_A": 0.7, "counts_as_the_interface": false, "energy_eV": {"r2SCAN": 0.57, "HSE06": 0.79}}, {"relaxed_in": "r2SCAN", "place": "the interior of Y₃Si₅", "sort": "as an interstitial", "height_over_the_boundary_A": 9.3, "neighbours": "2 Si at 1.84 to 1.86 Å and 3 Y at 2.31 to 2.65 Å", "counts_as_the_interface": false, "energy_eV": {"r2SCAN": 0.23}}], "change_in_an_electrons_potential_energy": {"about": "In r²SCAN, with the dopant on that lowest site: the median over the other atoms in slices of 4 Å, against the deep atoms of Si.", "height_over_the_boundary_A": [-30, -27, -22, -17, -14, -10, -6, -2, 2, 6, 11, 15], "eV": [0.0, 0.0, 0.0, 0.0, 0.01, 0.01, -0.05, 0.01, -0.03, -0.03, -0.03, -0.03]}, "structures": {"about": "Cartesian positions in Å, both relaxed in r²SCAN. The doped one has the lowest site at the interface, and began from PET-MAD's relaxed structure. Atoms count from 1.", "cell": [[0.0, 6.6678, 0.0], [-11.5489, 0.0, 0.0], [0.0, 0.0, 60.2262]], "boundary_z": 38.19, "held_atoms": [1, 2, 8, 9, 15, 16, 22, 23, 29, 30, 36, 37, 43, 44, 45, 46, 47, 48, 162, 163, 164, 165, 166, 167, 168, 169, 183, 184, 185, 186, 187, 188, 189, 190], "clean": ["Si -1.926 3.339 7.995", "Si -0.001 4.450 8.755", "Si 0.000 4.450 11.110", "Si -9.624 5.561 11.897", "Si -9.623 5.561 14.254", "Si -7.699 0.004 15.040", "Si -7.698 0.004 17.397", "Si -3.851 0.005 7.995", "Si -1.926 1.116 8.755", "Si -1.925 1.116 11.110", "Si 0.000 2.227 11.897", "Si 0.001 2.227 14.254", "Si -9.623 3.338 15.040", "Si -9.623 3.338 17.397", "Si -9.625 3.339 7.995", "Si -7.700 4.450 8.755", "Si -7.699 4.450 11.110", "Si -5.774 5.561 11.897", "Si -5.774 5.561 14.254", "Si -3.849 0.004 15.040", "Si -3.848 0.004 17.397", "Si -0.001 0.005 7.995", "Si -9.625 1.116 8.755", "Si -9.624 1.116 11.110", "Si -7.699 2.227 11.897", "Si -7.699 2.227 14.254", "Si -5.774 3.338 15.040", "Si -5.773 3.338 17.397", "Si -5.775 3.339 7.995", "Si -3.850 4.450 8.755", "Si -3.850 4.450 11.110", "Si -1.925 5.561 11.897", "Si -1.924 5.561 14.254", "Si 0.001 0.004 15.040", "Si 0.001 0.004 17.397", "Si -7.700 0.005 7.995", "Si -5.776 1.116 8.755", "Si -5.775 1.116 11.110", "Si -3.850 2.227 11.897", "Si -3.849 2.227 14.254", "Si -1.924 3.338 15.040", "Si -1.923 3.338 17.397", "H -1.925 3.338 6.500", "H -3.851 0.006 6.500", "H -9.625 3.338 6.500", "H -0.001 0.005 6.500", "H -5.775 3.339 6.500", "H -7.701 0.005 6.500", "Si -5.773 1.115 18.184", "Si -5.772 1.115 20.541", "Si -3.848 2.226 21.327", "Si -3.847 2.226 23.685", "Si -1.922 3.337 24.471", "Si -1.921 3.337 26.828", "Si 0.004 4.448 27.614", "Si -11.545 4.448 29.972", "Si -9.620 5.558 30.758", "Si -7.698 4.449 18.184", "Si -7.697 4.449 20.541", "Si -5.772 5.560 21.327", "Si -5.772 5.560 23.685", "Si -3.847 0.003 24.471", "Si -3.846 0.003 26.829", "Si -1.921 1.114 27.614", "Si -1.921 1.114 29.972", "Si 0.004 2.225 30.758", "Si -1.923 1.115 18.184", "Si -1.923 1.115 20.541", "Si 0.002 2.226 21.327", "Si 0.003 2.226 23.685", "Si -9.621 3.337 24.471", "Si -9.621 3.337 26.829", "Si -7.696 4.448 27.614", "Si -7.695 4.448 29.972", "Si -5.770 5.558 30.758", "Si -3.848 4.449 18.184", "Si -3.848 4.449 20.541", "Si -1.923 5.560 21.327", "Si -1.922 5.560 23.685", "Si 0.003 0.003 24.471", "Si 0.003 0.003 26.829", "Si -9.621 1.114 27.614", "Si -9.620 1.114 29.972", "Si -7.695 2.225 30.756", "Si -9.623 1.115 18.184", "Si -9.622 1.115 20.541", "Si -7.697 2.226 21.327", "Si -7.697 2.226 23.685", "Si -5.772 3.337 24.471", "Si -5.771 3.337 26.829", "Si -3.846 4.448 27.614", "Si -3.846 4.447 29.972", "Si -1.921 5.559 30.756", "Si 0.001 4.449 18.184", "Si 0.002 4.449 20.541", "Si -9.622 5.560 21.327", "Si -9.621 5.560 23.685", "Si -7.696 0.003 24.471", "Si -7.696 0.003 26.828", "Si -5.771 1.114 27.614", "Si -5.770 1.114 29.972", "Si -3.846 2.225 30.758", "Si -5.770 5.557 33.117", "Si -3.844 6.668 33.892", "Si -3.843 6.671 36.235", "Si -1.920 1.111 37.129", "Si -1.920 5.558 33.113", "Si 0.004 6.668 33.892", "Si -11.545 6.671 36.235", "Si -9.614 1.116 37.134", "Si -3.845 2.224 33.117", "Si -1.920 3.336 33.891", "Si -1.920 3.338 36.233", "Si 0.000 4.450 37.134", "Y -11.506 0.024 39.259", "Y -3.881 0.023 39.259", "Y -1.919 3.292 39.259", "Si -9.343 1.272 41.312", "Si -6.043 1.271 41.312", "Si -1.919 0.796 41.310", "Si -3.844 2.220 41.227", "Si -11.543 2.221 41.227", "Y -11.438 0.060 43.353", "Y -3.948 0.059 43.353", "Y -1.919 3.213 43.356", "Si -11.544 2.224 33.117", "Si -9.618 3.334 33.892", "Si -9.618 3.337 36.235", "Si -7.694 4.445 37.129", "Si -7.695 2.224 33.113", "Si -5.771 3.334 33.892", "Si -5.770 3.337 36.235", "Si -3.839 4.450 37.134", "Si -9.620 5.557 33.117", "Si -7.695 0.002 33.891", "Si -7.694 0.004 36.233", "Si -5.774 1.116 37.134", "Y -5.732 3.357 39.259", "Y -9.656 3.358 39.259", "Y -7.694 6.626 39.259", "Si -3.569 4.605 41.312", "Si -0.269 4.606 41.312", "Si -7.694 4.129 41.310", "Si -9.618 5.555 41.227", "Si -5.769 5.554 41.227", "Y -5.664 3.393 43.353", "Y -9.723 3.394 43.353", "Y -7.693 6.547 43.356", "Si -3.569 4.603 45.432", "Si -0.268 4.604 45.432", "Si -7.693 4.135 45.438", "Si -9.620 5.554 45.422", "Si -5.766 5.553 45.422", "Y -5.667 3.388 47.500", "Y -9.718 3.389 47.500", "Y -7.692 6.550 47.497", "Si -3.565 4.604 49.577", "Si -0.271 4.605 49.577", "Si -7.692 4.119 49.581", "Si -9.618 5.551 49.599", "Si -5.767 5.551 49.599", "Y -5.673 3.384 51.653", "Y -9.710 3.384 51.653", "Y -7.692 6.556 51.653", "Si -3.569 4.599 53.726", "Si -0.265 4.599 53.726", "Si -7.692 4.126 53.726", "Si -9.617 5.553 53.726", "Si -5.767 5.553 53.726", "Si -9.343 1.270 45.432", "Si -6.042 1.269 45.432", "Si -1.918 0.801 45.438", "Si -3.845 2.219 45.422", "Si -11.540 2.220 45.422", "Y -11.441 0.055 47.500", "Y -3.944 0.055 47.500", "Y -1.918 3.217 47.497", "Si -9.339 1.271 49.577", "Si -6.045 1.270 49.577", "Si -1.917 0.785 49.581", "Si -3.843 2.217 49.599", "Si -11.541 2.217 49.599", "Y -11.447 0.050 51.653", "Y -3.936 0.050 51.653", "Y -1.917 3.222 51.653", "Si -9.344 1.265 53.726", "Si -6.040 1.265 53.726", "Si -1.917 0.792 53.726", "Si -3.842 2.219 53.726", "Si -11.541 2.219 53.726"], "doped": ["Si -1.926 3.339 8.133", "Si -0.001 4.450 8.893", "Si -0.001 4.450 11.248", "Si -9.625 5.561 12.035", "Si -9.624 5.561 14.392", "Si -7.699 0.005 15.178", "Si -7.699 0.005 17.535", "Si -3.851 0.005 8.133", "Si -1.926 1.116 8.893", "Si -1.925 1.116 11.248", "Si -0.001 2.227 12.034", "Si 0.000 2.227 14.391", "Si -9.624 3.338 15.177", "Si -9.624 3.338 17.534", "Si -9.625 3.339 8.133", "Si -7.700 4.450 8.893", "Si -7.700 4.450 11.248", "Si -5.775 5.561 12.035", "Si -5.774 5.561 14.392", "Si -3.850 0.005 15.180", "Si -3.849 0.005 17.538", "Si -0.001 0.005 8.133", "Si -9.625 1.116 8.893", "Si -9.625 1.116 11.248", "Si -7.700 2.227 12.034", "Si -7.699 2.227 14.391", "Si -5.775 3.338 15.177", "Si -5.774 3.338 17.534", "Si -5.775 3.339 8.133", "Si -3.850 4.450 8.893", "Si -3.850 4.450 11.248", "Si -1.925 5.561 12.035", "Si -1.925 5.561 14.392", "Si 0.000 0.005 15.178", "Si 0.000 0.005 17.536", "Si -7.700 0.005 8.133", "Si -5.776 1.116 8.893", "Si -5.775 1.116 11.248", "Si -3.850 2.227 12.035", "Si -3.850 2.227 14.391", "Si -1.925 3.338 15.177", "Si -1.925 3.338 17.534", "H -1.925 3.338 6.638", "H -3.851 0.006 6.638", "H -9.625 3.338 6.638", "H -0.001 0.005 6.639", "H -5.775 3.339 6.638", "H -7.701 0.005 6.638", "Si -5.775 1.116 18.323", "Si -5.776 1.117 20.681", "Si -3.849 2.225 21.468", "Si -3.849 2.223 23.827", "Si -1.923 3.339 24.606", "Si -1.923 3.337 26.961", "Si -0.015 4.461 27.773", "Si -11.576 4.467 30.140", "Si -9.622 5.567 30.871", "Si -7.699 4.449 18.320", "Si -7.699 4.449 20.677", "Si -5.774 5.560 21.461", "Si -5.774 5.560 23.817", "Si -3.849 -0.005 24.608", "Si -3.848 -0.015 26.965", "Si -1.926 1.111 27.730", "Si -1.932 1.106 30.079", "Si -0.010 2.226 30.864", "Si -1.924 1.116 18.323", "Si -1.923 1.117 20.681", "Si 0.003 2.228 21.469", "Si 0.005 2.230 23.828", "Si -9.623 3.347 24.627", "Si -9.623 3.356 26.994", "Si -7.681 4.462 27.773", "Si -7.667 4.468 30.140", "Si -5.718 5.581 30.932", "Si -3.849 4.448 18.321", "Si -3.849 4.448 20.679", "Si -1.924 5.560 21.461", "Si -1.923 5.560 23.817", "Si 0.002 0.003 24.603", "Si 0.002 0.005 26.958", "Si -9.623 1.121 27.740", "Si -9.622 1.125 30.091", "Si -7.684 2.227 30.861", "Si -9.624 1.116 18.321", "Si -9.623 1.116 20.679", "Si -7.701 2.228 21.469", "Si -7.703 2.230 23.828", "Si -5.774 3.339 24.606", "Si -5.774 3.336 26.961", "Si -3.848 4.425 27.763", "Si -3.847 4.410 30.128", "Si -1.976 5.580 30.930", "Si 0.000 4.449 18.320", "Si 0.001 4.449 20.677", "Si -9.623 5.560 21.462", "Si -9.623 5.561 23.818", "Si -7.699 0.003 24.603", "Si -7.698 0.005 26.958", "Si -5.770 1.110 27.730", "Si -5.763 1.106 30.079", "Si -3.847 2.166 30.930", "Si -5.476 5.670 33.300", "C -3.847 6.649 33.943", "Si -3.850 6.663 35.939", "Si -2.009 1.068 37.072", "Si -2.217 5.669 33.298", "Si -0.102 6.681 33.961", "Si -11.555 6.679 36.282", "Si -9.619 1.120 37.172", "Si -3.847 1.895 33.303", "Si -2.032 3.325 33.957", "Si -1.926 3.332 36.274", "Si -0.007 4.449 37.163", "Y -11.517 0.018 39.264", "Y -3.885 0.022 39.274", "Y -1.931 3.282 39.251", "Si -9.336 1.272 41.314", "Si -6.056 1.280 41.309", "Si -1.921 0.805 41.309", "Si -3.850 2.218 41.228", "Si -11.539 2.222 41.223", "Y -11.437 0.060 43.350", "Y -3.947 0.058 43.349", "Y -1.919 3.209 43.350", "Si -11.588 2.270 33.209", "Si -9.620 3.352 33.951", "Si -9.620 3.342 36.281", "Si -7.692 4.442 37.161", "Si -7.654 2.271 33.206", "Si -5.662 3.325 33.957", "Si -5.769 3.328 36.275", "Si -3.843 4.535 37.072", "Si -9.622 5.596 33.212", "Si -7.594 0.017 33.961", "Si -7.693 0.011 36.280", "Si -5.693 1.070 37.075", "Y -5.708 3.369 39.245", "Y -9.653 3.359 39.269", "Y -7.680 6.623 39.259", "Si -3.568 4.603 41.306", "Si -0.268 4.602 41.309", "Si -7.686 4.114 41.308", "Si -9.612 5.553 41.227", "Si -5.770 5.555 41.232", "Y -5.661 3.392 43.350", "Y -9.722 3.395 43.350", "Y -7.689 6.547 43.355", "Si -3.561 4.606 45.428", "Si -0.271 4.603 45.428", "Si -7.692 4.137 45.436", "Si -9.621 5.553 45.421", "Si -5.762 5.553 45.423", "Y -5.666 3.388 47.500", "Y -9.718 3.389 47.500", "Y -7.691 6.550 47.495", "Si -3.563 4.605 49.577", "Si -0.271 4.605 49.577", "Si -7.692 4.116 49.581", "Si -9.617 5.551 49.598", "Si -5.766 5.550 49.599", "Y -5.673 3.384 51.653", "Y -9.710 3.384 51.653", "Y -7.692 6.556 51.653", "Si -3.569 4.599 53.726", "Si -0.265 4.599 53.726", "Si -7.692 4.126 53.726", "Si -9.617 5.553 53.726", "Si -5.767 5.553 53.726", "Si -9.345 1.268 45.433", "Si -6.038 1.269 45.429", "Si -1.918 0.796 45.438", "Si -3.842 2.221 45.422", "Si -11.541 2.219 45.420", "Y -11.440 0.055 47.499", "Y -3.942 0.054 47.500", "Y -1.917 3.217 47.498", "Si -9.337 1.271 49.576", "Si -6.046 1.271 49.577", "Si -1.917 0.784 49.582", "Si -3.843 2.217 49.599", "Si -11.540 2.217 49.598", "Y -11.447 0.050 51.653", "Y -3.936 0.050 51.653", "Y -1.917 3.222 51.653", "Si -9.344 1.265 53.726", "Si -6.040 1.265 53.726", "Si -1.917 0.792 53.726", "Si -3.842 2.219 53.726", "Si -11.541 2.219 53.726"]}, "notes_on_the_results": {"warnings": ["On some of the other sites r²SCAN's Fermi level reaches a band edge, which limits their shifts.", "Inside Y₃Si₅, r²SCAN puts C 0.34 eV lower as an interstitial, so the main value from there isn't counted from its lowest site."]}, "run_times": ["r²SCAN relaxation in our DFT code, 22 runs (190 to 191 atoms): 150 to 334 s each on 16 vCPUs (AMD EPYC).", "search of the dopant's sites with the learned potential PET-MAD (190 atoms): 555 s on 16 vCPUs (Intel Xeon).", "r²SCAN single point in our DFT code, 26 runs (2 to 191 atoms): 3 to 497 s each on 16 vCPUs (AMD EPYC).", "HSE06 single point in our DFT code, 5 runs (190 to 191 atoms): 353 to 471 s each on 60 vCPUs (Intel Xeon).", "HSE06 single point in our DFT code, 5 runs (190 to 191 atoms): 187 to 245 s each on 32 vCPUs (AMD EPYC).", "HSE06 single point in our DFT code (2 atoms): 7 s on 16 vCPUs (AMD EPYC).", "r²SCAN relaxation in our DFT code, 5 runs (380 atoms): 235 to 416 s each on 32 vCPUs (AMD EPYC).", "r²SCAN single point in our DFT code, 5 runs (380 atoms): 298 to 417 s each on 32 vCPUs (AMD EPYC).", "r²SCAN band edges of a bulk crystal in our DFT code, 2 runs (2 atoms): 5 s each on 16 vCPUs (AMD EPYC).", "HSE06 band edges of a bulk crystal in our DFT code (2 atoms): 7 s on 16 vCPUs (AMD EPYC)."]}